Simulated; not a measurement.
{"material": "amorphous Hf₅₈Sr₄₂ oxide", "nominal_atomic_percent": {"Hf": 22.48, "O": 61.24, "Sr": 16.28}, "how_its_cells_were_made": "The learned potential PET-MAD-S 1.6 cooled 6 melts of about 98 atoms (starting temperature 4400 to 4500 K) at 97 to 99 K/ps, with its pressure corrected to DFT's, to 45% of their starting temperature, and then to 300 K in a few ps. VASP, in r²SCAN+rVV10 without spin, then relaxed each glass's atoms and volume at 0 K. Springs kept the hot anions from pairing. So fast a quench leaves more disorder than a real glass has, and the composition may really crystallise or unmix.", "cell": "Number 1 of 6. One cell's values scatter about the glass's.", "atoms_in_the_cell": {"Hf": 22, "O": 60, "Sr": 16}, "structure": {"method": "A learned potential's quench, last relaxed in r²SCAN+rVV10 by our DFT code.", "cubic_cell_side_angstrom": 11.369, "positions_angstrom": {"Hf": [[3.7, 3.75, 11.18], [11.09, 0.39, 7.47], [3.53, 7.43, 2.81], [10.38, 1.4, 4.73], [7.27, 10.89, 3.89], [2.87, 8.01, 6.22], [5.18, 2.78, 7.97], [3.26, 10.21, 0.51], [7.16, 3.3, 4.75], [3.72, 6.28, 8.94], [3.69, 10.41, 4.03], [7.15, 0.39, 7.05], [8.46, 0.82, 1.29], [8.95, 10.47, 10.04], [3.21, 0.55, 6.69], [0.58, 7.01, 3.9], [9.83, 4.38, 1.75], [4.97, 1.73, 2.22], [6.2, 5.12, 2.32], [0.47, 6.48, 7.33], [9.63, 5.2, 5.27], [6.58, 5.8, 7.5]], "O": [[6.98, 1.38, 5.19], [4.71, 4.74, 8.15], [9.93, 10.94, 0.59], [4.83, 8.79, 3.59], [8.84, 0.76, 3.4], [7.8, 4.86, 8.71], [5.65, 4.77, 0.5], [1.69, 0.06, 7.84], [7.63, 7.47, 7.27], [10.96, 10.96, 5.35], [3.21, 8.1, 8.29], [5.55, 3.35, 3.54], [7.68, 5.45, 5.45], [10.85, 1.68, 9.0], [8.35, 9.22, 4.02], [9.31, 2.68, 0.85], [8.25, 8.78, 10.74], [6.75, 10.16, 5.85], [2.14, 2.97, 10.37], [10.56, 4.91, 7.04], [2.08, 5.5, 7.98], [6.63, 1.95, 1.29], [3.64, 9.91, 6.09], [3.51, 8.14, 1.0], [5.02, 0.6, 7.64], [1.52, 10.6, 11.2], [5.69, 6.88, 9.15], [1.01, 8.39, 6.88], [4.99, 2.74, 9.98], [10.52, 7.04, 5.48], [11.16, 8.11, 2.5], [0.1, 1.68, 3.14], [9.11, 0.68, 6.79], [6.08, 3.82, 6.38], [2.59, 10.43, 2.44], [1.91, 6.15, 2.64], [6.87, 6.95, 2.12], [10.77, 5.18, 3.57], [4.68, 6.91, 6.38], [3.38, 2.57, 6.99], [5.27, 0.16, 3.47], [3.16, 5.67, 10.74], [8.01, 4.32, 2.97], [3.51, 3.1, 1.69], [2.95, 0.8, 4.78], [4.2, 0.59, 0.76], [4.68, 5.92, 3.43], [4.56, 9.73, 10.39], [9.5, 5.82, 0.5], [0.33, 4.09, 1.15], [8.04, 0.78, 10.66], [2.26, 8.41, 4.18], [0.11, 2.08, 6.32], [7.31, 10.61, 1.87], [11.36, 7.03, 9.19], [9.21, 3.17, 5.2], [1.83, 6.23, 5.52], [7.04, 2.07, 8.28], [7.44, 10.52, 8.63], [10.36, 10.15, 8.6]], "Sr": [[1.57, 3.58, 3.06], [7.35, 3.37, 10.69], [1.27, 9.31, 9.16], [9.22, 3.0, 7.79], [6.58, 7.64, 4.69], [5.74, 0.4, 10.27], [5.83, 7.85, 0.01], [5.58, 9.04, 7.95], [8.82, 8.42, 1.77], [1.33, 3.21, 8.16], [0.33, 1.69, 11.33], [3.86, 4.73, 5.56], [0.23, 10.52, 2.59], [9.36, 9.14, 6.25], [8.99, 6.8, 9.58], [0.87, 6.27, 0.3]]}}, "density": {"method": "The volume that VASP's r²SCAN+rVV10 gave after the learned potential's quench.", "known_error": "It was 4% from the measured density (root mean square) in 45 oxide glasses and dense films.", "g_per_cm3": 7.11}, "thermal_conductivity": {"method": "Calculated by the harmonic theory of Allen and Feldman, in r²SCAN+rVV10 without spin, by our plane-wave PAW DFT code. That relaxed the cell's atoms again at its volume, to 0.003 eV/Å, and found its force constants by perturbation theory, at 500 eV and Γ. They were interpolated to 4×4×4 wavevectors, with the long-ranged forces of the Born charges. A mode's diffusivity sums its couplings to the others by the heat flux, and we gave that sum's delta function a Gaussian's standard deviation of 0.94 meV, which is four spacings of the lower half of the modes. The modes have Bose–Einstein statistics, and the structure is frozen at every temperature. Anharmonicity, the long free paths of sound waves, any electrons' heat and a film's interfaces are left out.", "known_error": "It usually reads low, and it failed its check on films. For about 55 bulk oxide glasses at room temperature, it gave a median 0.8 of the measured value, and 0.65 to 1.1 for eight in ten. About a quarter of those were measured as diffusivities, which we multiplied by our own heat capacities. For 19 oxide and nitride films the median was 0.8 too, but that range was 0.5 to 1.6, and it predicted the changes between one laboratory's films no better than assuming none. In–Zn and In–Ga–Zn oxides read 0.45 to 0.75, and no oxide of Hf or Zr could be checked. Other temperatures are nearly unchecked, and the cold values can be much lower still, as Si₃N₄'s was at 100 K.", "at_300_k_w_per_m_k": 0.663, "along_x_y_and_z_at_300_k_w_per_m_k": [0.648, 0.682, 0.658], "by_temperature_w_per_m_k": {"100 K": 0.383, "150 K": 0.493, "200 K": 0.571, "250 K": 0.625, "300 K": 0.663, "400 K": 0.709, "500 K": 0.734, "600 K": 0.749}}, "dielectric_response": {"method": "Perturbation theory in r²SCAN+rVV10 by our DFT code, on a shifted 2×2×2 mesh, with the ions' part from the harmonic modes at Γ. One soft mode can dominate that part in a cell.", "known_error": "These weren't themselves checked against measurements. In 356 oxide cells both constants were a median 2% above those of a method in VASP, whose static constant erred by about 25% against measured oxides. That one was 1.6 to 1.8 times too high for five of nine films with much La or Zr, and only 0.4 to 0.6 of the four highest measured constants, those of Nb₂O₅, SrTa₂O₆, LaLuO₃ and a bismuth borate.", "electronic_dielectric_constant": 3.66, "static_dielectric_constant": 14.5, "mean_born_charges_e": {"Hf": 4.44, "O": -2.31, "Sr": 2.54}}, "run_times": ["r²SCAN+rVV10 relaxation, perturbation theory with a field and Allen–Feldman sums in our DFT code (98 atoms): 855 s on 16 vCPUs (AMD EPYC)."]}